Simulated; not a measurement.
{"formula": "YbCu3Mn4O12", "space_group": "Im-3", "property": "plasma frequency and Fermi velocity", "method": {"name": "r²SCAN+U (U = 3 eV on Cu and 1.7 eV on Mn)", "program": "The DFT code and BoltzTraP2 26.3.1", "known_error": "In our tests on 28 metals, its plasma frequencies missed the measured ones by 13% in the median and were mostly too high, most of all in the magnets Fe and FeSn, at 1.7 and 2.6 times the measured."}, "notes": ["BoltzTraP2 interpolated the bands from 3736 irreducible k-points. The sums over the Fermi surface are at 300 K, without spin–orbit coupling, averaged over magnetic domains. The plasma frequency is Drude's, unscreened. All electrons are taken to have one mean free path λ, which isn't calculated. Correlations that make electrons heavier are left out.", "These figures depend on the U, and this method can leave a real Mott insulator metallic.", "These are the figures of the magnetic order that is given, and can change much with that order.", "The remaining notes are on the crystal's structure and ground state.", "r²SCAN binds trivalent Yb too weakly, by about 0.6 eV for each Yb atom beyond its usual error, and divalent YbCl₂ by 0.4, in our tests against measurement. It also puts Yb's filled 4f levels too high, which narrows the gap of a compound of divalent Yb or closes it.", "r²SCAN+U can choose the wrong magnetic order, or give one to a crystal that really has none."], "caution": "The crystal's structure or ground state is in some doubt; see the notes after the results.", "structure": {"cell": {"a": 7.25}, "sites": [["Yb", "2a", 0, 0, 0], ["Cu", "6b", 0, 0.5, 0.5], ["Mn", "8c", 0.25, 0.25, 0.25], ["O", "24g", 0, 0.1784, 0.2978]], "relaxed_in": "r²SCAN+U (U = 3 eV on Cu and 1.7 eV on Mn)", "starting_structure": "a calculated one from the Materials Project"}, "values": {"plasma_frequency_eV": 1.59, "rms_fermi_velocity_1e5_m_per_s": 1.57, "resistivity_times_mean_free_path_1e-16_ohm_m2": 42.2, "spin_polarisation_of_current_percent": 100}, "ground_state": {"method": "r²SCAN+U", "program": "dft", "energy_above_hull_meV_per_atom": 14, "magnetic_order": "ferrimagnetic"}, "notes_on_the_results": {"notes": ["The mean plasma frequency is 1.59 eV for the majority spin and 0.00 eV for the minority spin, which add in squares. In these sums the two spins have 0.37 and 0.00 states per eV and atom. With one relaxation time, the current's spin polarisation is 100%, in favour of the majority spin.", "The remaining notes are on the crystal's structure and ground state.", "In its magnetic order, a distortion strains the crystal by up to 0.5%, which is averaged out in the structure that is given.", "The crystal comes out as a metal with its U, which suits insulators: a U favours moments, and an order of charges or orbitals that would open a gap can be missed."]}, "run_times": {"this_property": ["r²SCAN+U single point with band energies, 19 runs (20 atoms, 500 k-points, spin-polarised): from 1.8 min to 6.7 min (both of those: bands at 415 k-points) on 16 vCPUs (AMD EPYC), summing to 61 min.", "BoltzTraP2, band interpolation and Boltzmann transport, 4 runs (20 atoms, 5 bands): from 3 s (89 irreducible k-points) to 10 s (1,245 irreducible k-points) on 4 vCPUs, summing to 20 s.", "BoltzTraP2, band interpolation and Boltzmann transport (20 atoms, 5 bands, 3,736 irreducible k-points): 43 s on 32 vCPUs (Intel Xeon).", "Together these used 17 vCPU-hours."]}}